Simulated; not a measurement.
{"series": "one dangling bond's passivants (at H114, a dangling bond on Ga, backed by two As and one O) in a stack of Al₂O₃ on cation-terminated In₀.₅Ga₀.₅As(001), by the passivant", "what_changes": "the passivant", "about": "These values are gathered from the members' own records, and the series may have further members that aren't given here. A pair of members is compared in the methods that have both. The methods disagree on it if two put it in opposite orders, each by more than any stated margin, and it's otherwise too close to tell if one is within that margin. Signs are counted likewise. A percentage is null where the mean size is within the margin. Agreement between methods doesn't show that they're right.", "quantities": [{"quantity": "the binding energy against the free atoms or radicals, in eV, with the Fermi level at mid-gap in In₀.₅Ga₀.₅As", "methods_and_checks": ["Plane-wave PAW DFT, with waves that fade out about a cutoff of 510 eV and end at 561, the one k-point (¼, ¼, ¼) and 0.01 eV of Gaussian smearing. The meta-GGA r²SCAN and the screened hybrid HSE06 each relaxed all the atoms, at a fixed lattice. The learned potential PET-MAD proposed the forms. Each defect is in its lowest held charge, and a group such as OH is whole unless a note says otherwise. A layer's band edges are calculated apart, in the same functional on a k-mesh, and lined up by the potential at its inner atoms. They are the bulk material's, and lack a thin layer's confinement, though a monolayer's are those of the lone sheet. A crystal's have r²SCAN's shift from spin–orbit coupling, which nothing else has, and a glass's lie in the tails of its bands. Against 10 measured activation energies of H₂'s reaction with dangling bonds and of the H's loss, with zero-point terms, HSE06 was 0.35 eV off on average (16% of their size). That missed our marks, but beat predicting no change between like cases. The others' mean misses were: HISS 0.36 eV (17%), r²SCAN 0.39 eV (18%). At the Si and Ge of a channel, its barriers counted from H₂ in the gas were on average 0.33 eV too low (21%), and its energies to free an H atom 0.48 eV too high (18%). Some of the measured barriers count from H₂ dissolved in the oxide, which could move that first error by 0.1 eV (6%) either way. Those are all in Si, SiGe, SiC or SiO₂, and no other material's, passivant's or step's energy was checked. r²SCAN's anharmonic X–H stretches were on average 2.6% from 12 measured ones, some of them on free surfaces. That failed our check, as it did no better between like cases than predicting no change. Against 10 measured levels of dangling bonds at Si and SiC under SiO₂, HSE06 was 0.58 eV off on average (28% of the gap). That failed our check, as it did no better between like cases than predicting no change. On Si its +1/0 levels were on average 0.31 eV too low (28%), and its 0/−1 levels 0.13 eV too high (12%). On SiC those of a C adatom over a second-layer C, which may not be the measured centre, were 2.01 eV too high (62%). Against 46 measured levels of main-group defects in bulk crystals, placed in the middle of such stacks' channels, HSE06 gave a value for 43, and was 0.13 eV off on average (7% of the gap). That missed our marks, but beat predicting no change between like cases. Against 24 measured levels of transition metals placed likewise, HSE06 was 0.18 eV off on average (13% of the gap). That passed our check. Against 9 measured levels in insulators, which are less surely assigned, HSE06 gave a value for 7, and was 0.54 eV off on average (8% of the insulator's calculated gap), mostly too low. That missed our marks, but beat predicting no change between like cases. Against 36 measured valence offsets at insulators, HSE06 was 0.73 eV off on average (36% of their size), mostly too low. That missed our marks, but beat predicting no change between like cases. HSE06's isotropic hyperfine couplings were a median of 22% from 9 measured ones. That missed our marks, but beat predicting no change between like cases. For Al₂O₃ on cation-terminated In₀.₅Ga₀.₅As(001), the HSE06 barrier for holes from In₀.₅Ga₀.₅As into amorphous Al₂O₃, as a mean over its interfaces, is 0.50 eV (19%) under one laboratory's measurement. For Al₂O₃ on cation-terminated In₀.₅Ga₀.₅As(001), the HSE06 barrier for electrons from the valence edge of In₀.₅Ga₀.₅As into amorphous Al₂O₃, as a mean over its interfaces, is 0.08 eV (2%) under the median of 2 laboratories' measurements. On Al₂O₃ on cation-terminated In₀.₅Ga₀.₅As(001): The disorder of so small a cell leaves a built-in field of about 0.5 V/nm in the film, in HSE06, which shifts its levels with depth."], "members": [{"member": "Br", "note": "At mid-gap HSE06 has the charge +1 when bare, and 0 with the passivant. The stack was built round an H atom at this site, so a larger passivant may have less room than one that was there as the insulator grew.", "HSE06": 2.72, "r²SCAN": 3.06}, {"member": "Cl", "note": "At mid-gap HSE06 has the charge +1 when bare, and 0 with the passivant. The stack was built round an H atom at this site, so a larger passivant may have less room than one that was there as the insulator grew.", "HSE06": 3.32, "r²SCAN": 3.63}, {"member": "F", "note": "At mid-gap HSE06 has the charge +1 when bare, and 0 with the passivant. The stack was built round an H atom at this site, so a larger passivant may have less room than one that was there as the insulator grew.", "HSE06": 4.65, "r²SCAN": 4.95}, {"member": "H", "note": "At mid-gap HSE06 has the charge +1 when bare, and 0 with the passivant.", "HSE06": 2.48, "r²SCAN": 2.64}, {"member": "NH₂", "note": "At mid-gap HSE06 has the charge +1 when bare, and 0 with the passivant. The stack was built round an H atom at this site, so a larger passivant may have less room than one that was there as the insulator grew.", "HSE06": 2.69, "r²SCAN": 2.92}, {"member": "O", "note": "At mid-gap HSE06 has the charge +1 when bare, and +1 with the passivant. The stack was built round an H atom at this site, so a larger passivant may have less room than one that was there as the insulator grew. In HSE06 the passivant isn't only a cap, as it also bonds to other atoms: in charge +1, As93; in charge 0 and −1, Al147. Such a charge's energies aren't those of one bond. With the passivant: In charge 0 the atoms ended in different forms in HSE06 and r²SCAN, so part of their difference is one of structure.", "HSE06": 4.58, "r²SCAN": 4.8}, {"member": "OH", "note": "At mid-gap HSE06 has the charge +1 when bare, and 0 with the passivant. The stack was built round an H atom at this site, so a larger passivant may have less room than one that was there as the insulator grew.", "HSE06": 3.48, "r²SCAN": 3.76}, {"member": "S", "note": "At mid-gap HSE06 has the charge +1 when bare, and +1 with the passivant. The stack was built round an H atom at this site, so a larger passivant may have less room than one that was there as the insulator grew. In HSE06 the passivant isn't only a cap, as it also bonds to other atoms: in charge +1, As93; in charge 0, In99; in charge −1, In99 and In103. Such a charge's energies aren't those of one bond.", "HSE06": 3.39, "r²SCAN": 3.6}, {"member": "SH", "note": "At mid-gap HSE06 has the charge +1 when bare, and 0 with the passivant. The stack was built round an H atom at this site, so a larger passivant may have less room than one that was there as the insulator grew.", "HSE06": 2.39, "r²SCAN": 2.68}], "agreement": {"margin": 0.05, "all methods": {"on_each_member's_sign": {"agree": 9, "disagree": 0}, "on_each_pair's_order": {"agree": 33, "disagree": 0, "too_close_to_tell": 3}}, "r²SCAN against HSE06": {"on_each_member's_sign": {"agree": 9, "disagree": 0}, "on_each_pair's_order": {"agree": 33, "disagree": 0, "too_close_to_tell": 3}, "mean_difference": 0.26, "mean_absolute_difference_as_percent_of_the_mean_size": 7.9, "mean_absolute_difference_in_changes_between_members_as_percent_of_their_mean_size": 7.0}}}, {"quantity": "the energy that passivation takes up, in eV, with atoms exchanged with their elements and the Fermi level at mid-gap in In₀.₅Ga₀.₅As", "methods_and_checks": ["Plane-wave PAW DFT, with waves that fade out about a cutoff of 510 eV and end at 561, the one k-point (¼, ¼, ¼) and 0.01 eV of Gaussian smearing. The meta-GGA r²SCAN and the screened hybrid HSE06 each relaxed all the atoms, at a fixed lattice. The learned potential PET-MAD proposed the forms. Each defect is in its lowest held charge, and a group such as OH is whole unless a note says otherwise. A layer's band edges are calculated apart, in the same functional on a k-mesh, and lined up by the potential at its inner atoms. They are the bulk material's, and lack a thin layer's confinement, though a monolayer's are those of the lone sheet. A crystal's have r²SCAN's shift from spin–orbit coupling, which nothing else has, and a glass's lie in the tails of its bands. Against 10 measured activation energies of H₂'s reaction with dangling bonds and of the H's loss, with zero-point terms, HSE06 was 0.35 eV off on average (16% of their size). That missed our marks, but beat predicting no change between like cases. The others' mean misses were: HISS 0.36 eV (17%), r²SCAN 0.39 eV (18%). At the Si and Ge of a channel, its barriers counted from H₂ in the gas were on average 0.33 eV too low (21%), and its energies to free an H atom 0.48 eV too high (18%). Some of the measured barriers count from H₂ dissolved in the oxide, which could move that first error by 0.1 eV (6%) either way. Those are all in Si, SiGe, SiC or SiO₂, and no other material's, passivant's or step's energy was checked. r²SCAN's anharmonic X–H stretches were on average 2.6% from 12 measured ones, some of them on free surfaces. That failed our check, as it did no better between like cases than predicting no change. Against 10 measured levels of dangling bonds at Si and SiC under SiO₂, HSE06 was 0.58 eV off on average (28% of the gap). That failed our check, as it did no better between like cases than predicting no change. On Si its +1/0 levels were on average 0.31 eV too low (28%), and its 0/−1 levels 0.13 eV too high (12%). On SiC those of a C adatom over a second-layer C, which may not be the measured centre, were 2.01 eV too high (62%). Against 46 measured levels of main-group defects in bulk crystals, placed in the middle of such stacks' channels, HSE06 gave a value for 43, and was 0.13 eV off on average (7% of the gap). That missed our marks, but beat predicting no change between like cases. Against 24 measured levels of transition metals placed likewise, HSE06 was 0.18 eV off on average (13% of the gap). That passed our check. Against 9 measured levels in insulators, which are less surely assigned, HSE06 gave a value for 7, and was 0.54 eV off on average (8% of the insulator's calculated gap), mostly too low. That missed our marks, but beat predicting no change between like cases. Against 36 measured valence offsets at insulators, HSE06 was 0.73 eV off on average (36% of their size), mostly too low. That missed our marks, but beat predicting no change between like cases. HSE06's isotropic hyperfine couplings were a median of 22% from 9 measured ones. That missed our marks, but beat predicting no change between like cases. For Al₂O₃ on cation-terminated In₀.₅Ga₀.₅As(001), the HSE06 barrier for holes from In₀.₅Ga₀.₅As into amorphous Al₂O₃, as a mean over its interfaces, is 0.50 eV (19%) under one laboratory's measurement. For Al₂O₃ on cation-terminated In₀.₅Ga₀.₅As(001), the HSE06 barrier for electrons from the valence edge of In₀.₅Ga₀.₅As into amorphous Al₂O₃, as a mean over its interfaces, is 0.08 eV (2%) under the median of 2 laboratories' measurements. On Al₂O₃ on cation-terminated In₀.₅Ga₀.₅As(001): The disorder of so small a cell leaves a built-in field of about 0.5 V/nm in the film, in HSE06, which shifts its levels with depth."], "members": [{"member": "Br", "note": "At mid-gap HSE06 has the charge +1 when bare, and 0 with the passivant. The stack was built round an H atom at this site, so a larger passivant may have less room than one that was there as the insulator grew.", "HSE06": -1.58, "r²SCAN": -1.91}, {"member": "Cl", "note": "At mid-gap HSE06 has the charge +1 when bare, and 0 with the passivant. The stack was built round an H atom at this site, so a larger passivant may have less room than one that was there as the insulator grew.", "HSE06": -2.01, "r²SCAN": -2.33}, {"member": "F", "note": "At mid-gap HSE06 has the charge +1 when bare, and 0 with the passivant. The stack was built round an H atom at this site, so a larger passivant may have less room than one that was there as the insulator grew.", "HSE06": -3.87, "r²SCAN": -4.09}, {"member": "Ge in place of the Ga", "note": "At mid-gap HSE06 has the charge +1 when bare, and 0 with the passivant.", "HSE06": 0.73, "r²SCAN": 0.64}, {"member": "H", "note": "At mid-gap HSE06 has the charge +1 when bare, and 0 with the passivant.", "HSE06": -0.21, "r²SCAN": -0.31}, {"member": "Mg in place of the Ga", "note": "At mid-gap HSE06 has the charge +1 when bare, and 0 with the passivant.", "HSE06": -1.34, "r²SCAN": -1.49}, {"member": "NH₂", "note": "At mid-gap HSE06 has the charge +1 when bare, and 0 with the passivant. The stack was built round an H atom at this site, so a larger passivant may have less room than one that was there as the insulator grew.", "HSE06": -1.21, "r²SCAN": -1.44}, {"member": "O", "note": "At mid-gap HSE06 has the charge +1 when bare, and +1 with the passivant. The stack was built round an H atom at this site, so a larger passivant may have less room than one that was there as the insulator grew. In HSE06 the passivant isn't only a cap, as it also bonds to other atoms: in charge +1, As93; in charge 0 and −1, Al147. Such a charge's energies aren't those of one bond. With the passivant: In charge 0 the atoms ended in different forms in HSE06 and r²SCAN, so part of their difference is one of structure.", "HSE06": -1.87, "r²SCAN": -1.98}, {"member": "OH", "note": "At mid-gap HSE06 has the charge +1 when bare, and 0 with the passivant. The stack was built round an H atom at this site, so a larger passivant may have less room than one that was there as the insulator grew.", "HSE06": -3.09, "r²SCAN": -3.31}, {"member": "S", "note": "At mid-gap HSE06 has the charge +1 when bare, and +1 with the passivant. The stack was built round an H atom at this site, so a larger passivant may have less room than one that was there as the insulator grew. In HSE06 the passivant isn't only a cap, as it also bonds to other atoms: in charge +1, As93; in charge 0, In99; in charge −1, In99 and In103. Such a charge's energies aren't those of one bond.", "HSE06": -0.55, "r²SCAN": -0.65}, {"member": "SH", "note": "At mid-gap HSE06 has the charge +1 when bare, and 0 with the passivant. The stack was built round an H atom at this site, so a larger passivant may have less room than one that was there as the insulator grew.", "HSE06": -1.04, "r²SCAN": -1.24}, {"member": "Si in place of the Ga", "note": "At mid-gap HSE06 has the charge +1 when bare, and +1 with the passivant. With the passivant: In HSE06's charge +2 the stack has rebonded well beyond the defect, and an atom over 5 Å away has moved by over 1 Å. Its energy and levels include that rearrangement.", "HSE06": 0.82, "r²SCAN": 0.72}, {"member": "Zn in place of the Ga", "note": "At mid-gap HSE06 has the charge +1 when bare, and 0 with the passivant.", "HSE06": -0.24, "r²SCAN": -0.22}], "agreement": {"margin": 0.05, "all methods": {"on_each_member's_sign": {"agree": 13, "disagree": 0}, "on_each_pair's_order": {"agree": 75, "disagree": 0, "too_close_to_tell": 3}}, "r²SCAN against HSE06": {"on_each_member's_sign": {"agree": 13, "disagree": 0}, "on_each_pair's_order": {"agree": 76, "disagree": 0, "too_close_to_tell": 2}, "mean_difference": -0.165, "mean_absolute_difference_as_percent_of_the_mean_size": 11.8, "mean_absolute_difference_in_changes_between_members_as_percent_of_their_mean_size": 7.2}}}, {"quantity": "the level +1/0 with the passivant, in eV over the valence edge of In₀.₅Ga₀.₅As"}, {"quantity": "the level +1/−1 with the passivant, in eV over the valence edge of In₀.₅Ga₀.₅As"}, {"quantity": "the level 0/−1 with the passivant, in eV over the valence edge of In₀.₅Ga₀.₅As"}]}